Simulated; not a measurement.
{"property": "capture of carriers at a defect's level", "host": "α-quartz SiO₂", "formula": "SiO2", "space_group": "P3_221", "defect": "Hf on a site of Si next to an interstitial H", "symbol": "Hf_Si–H_i", "level": "(0/-1)", "method": "Every value is calculated by DFT, and not measured, in our plane-wave PAW DFT code. Each is under its method's name: the screened hybrid HSE06; DD-r²SCAN, which is r²SCAN with a share of 1/ε∞ = 0.417 of unscreened exact exchange; the middle-range hybrid HISS; or plain r²SCAN, whose gap is too narrow. The cell has 144 sites, on r²SCAN's lattice, with one mean-value k-point and smooth cutoffs centred on 510 eV (HSE06 and HISS) and 540 eV (DD-r²SCAN and r²SCAN). Each charge's start came from a search of many sites, shapes and spins in r²SCAN and HSE06, on an earlier build. HSE06 relaxed those starts. To find two states that a downhill path joins, one charge's structure is then given the other charge and relaxed. Each method relaxed both states at those spins, and followed each along the line through the minima, with closed shells kept unpolarised. Lower electronic states were searched for at both minima's structures, and not at the other points. The points take a looser SCF tolerance than the default, which moved a test's energy by under 0.2 meV. Where the carrier leaves its orbital on the defect, the difference of the two curves is extended as a straight line. Levels have Kumagai and Oba's correction (Phys. Rev. B 89, 195205), and count from that method's own band edges. The ions beyond the cell are added, as a second vibration that a point charge displaces, to the relaxation energies, Huang–Rhys factors, light, barriers and cross-sections. Cross-sections follow Alkauskas, Yan and Van de Walle (Phys. Rev. B 90, 075202), on each method's anharmonic curves. All take HSE06's electron–phonon coupling with the bands within 26 meV of the edge, uncorrected for the cell's charge, and a point charge's Sommerfeld factor at HSE06's harmonic mean mass. That analysis is by our own code. There is no spin–orbit coupling, dispersion term, vibrational entropy or narrowing of the gap by vibrations.", "lab_check": {"result": "This kind missed most of the marks that were set before it was compared with measurements. Only its levels passed. The figures are HSE06's, mostly for Si, Ge and GaN, and no gate oxide or silicon nitride was checked.", "levels": "Passed in HSE06 and DD-r²SCAN, and missed in the other two. 55 of 57 were found, and missed by 0.13 eV on average (10% of the gap), and by up to 0.67. DD-r²SCAN's missed by 0.13, HISS's by 0.18 and r²SCAN's by 0.28. Differences within a host missed by 0.14 eV, which is 90% of their mean size, though those over 0.2 eV had the right sign in 93% of pairs. The only three in oxides (Ga₂O₃ and ZnO) were all about 0.4 eV too shallow (34 to 71% of their depth). HSE06's gaps of GaN and AlN are 8% too narrow, and the other hybrids' 5 to 16% too wide. Oxides' gaps may be further off.", "relaxation_energies": "Missed. 20 were too large by 0.17 eV on average (53% of the measured mean), as an offset and not a factor, and the other hybrids' were larger still. In GaN about 0.07 eV of that comes from how the measured ones are defined. Changes within a host were good to 28%, and those over 0.1 eV had the right sign in 96% of pairs. Ten phonon energies were 37% too low, largely as they leave out the ions beyond the cell.", "light": "Missed. All 16 energies were too low, by 0.45 eV on average (17%; DD-r²SCAN's missed by 12% and HISS's by 11%) and by up to 1.3 in ZnO, though changes over 0.2 eV within a host all had the right sign. Ten widths in GaN were within 11% on average, but their order was unreliable.", "cross_sections": "Missed badly. 30 of 44 got a value. The 16 that release under three times their relaxation energy were off by a median factor of 10, and by up to 10⁵. The other 14 were off by a median factor of about 6,000, and by up to 10¹⁰ or more, nearly all too low, as were all 7 at attractive centres.", "barriers": "Missed. The cross-sections' own had a value for only 11, which missed by 0.02 eV on average, or as much as their size. Of the 16 classical barriers on the curves, 8 were under 0.1 eV, and the rest were 0.12 to 2.3 eV. So a high barrier or a small cross-section here doesn't show that the real capture is slow."}, "known_error": "A random sample, of 69 levels of 25 defects, was repeated in HSE06 in a cell about twice as large, at one k-point. In gaps over 2 eV the levels moved by 0.3% of the gap on average, the relaxation energies by 1.5% of their mean and the barriers by 5% of theirs. In narrower gaps those were 1.3%, 7% and 27%, the last mostly in a few cases. Cross-sections typically moved under twofold, but at worst by over 10⁵ (in Ge). By the later, fuller set of those repeats, about one in nine distances between the minima, and one in seven Huang–Rhys factors, moved by 10% or more. Searching 26 crossings in all coordinates changed their barriers by about 20% of their mean, and lowered 5 by over 0.1 eV. In a small cell, VASP's HSE06 repeated 172 sums of the two relaxation energies to 0.3% of their mean in the wider gaps, and to 0.5% in the narrower. In one more it ended in another electronic state, and was 55% higher. A barrier that rests on an extended curve is rough. Searching 61 defects again, with three times the random moves, found a lower state at 7 of their 183 stable charges (4%).", "definitions": "Q is the mass-weighted distance along the straight line from the higher charge's minimum (x = 0) to the lower's (x = 1). A charge's relaxation energy is its energy at the other's structure above its own minimum. Its phonon energy is from the cell's curvature along Q about that minimum, and its Huang–Rhys factor counts the phonons in its relaxation. A barrier on the curves is the least classical energy at which the two states meet, with the carrier at its band's edge. Tunnelling or a crossing off the line can make a real activation energy far lower, and a repulsive centre's field adds to it. Marcus's is (released − λ)²/4λ, for the mean relaxation energy λ, where the two are within twofold. A capture is inverted if it releases more than the final charge's relaxation energy. Light's energies are vertical ones, between the level and that band's edge. They're given where they lie in the gap and both charges keep the carrier on the defect, and don't show that it glows. A width is at half height, for a Gaussian. It takes one vibration along the line for all those in the cell, and so is narrower than they would give wherever soft and stiff ones both take part. A cross-section is for direct capture by many phonons alone, into one final structure, and is the coefficient over √(3kT/m), with the density-of-states mass. It leaves out capture through excited or hydrogen-like states, other vibrations, Auger capture and light, so a real one can be far larger. The carrier is taken to be in its band, though many oxides trap holes by themselves. A host's atom between the sites, with an empty site beside it, has sometimes just swung aside by about 1 Å, with its bonds whole. A small v is a vacancy.", "notes_with_values_in_HSE06_unless_they_name_another_method": ["Some of these results are doubtful; see the notes after them."], "band_gap_eV": {"HSE06": 7.82, "DD-r²SCAN": 10.58, "HISS": 8.97, "r²SCAN": 6.61}, "level_above_valence_band_eV": {"HSE06": 4.42, "DD-r²SCAN": 6.16, "HISS": 5.12, "r²SCAN": 3.61}, "distance_between_the_minima_u½Å": {"HSE06": 6.3, "DD-r²SCAN": 6.38, "HISS": 6.4, "r²SCAN": 6.22}, "longest_move_of_an_atom_Å": {"HSE06": 0.86, "DD-r²SCAN": 0.6, "HISS": 0.67, "r²SCAN": 0.87}, "part_of_each_relaxation_energy_from_ions_beyond_the_cell_eV": 0.33, "states": [{"charge": 0, "net_spin_μB": 1, "structure_in_HSE06": "One Hf lies on a 4-fold site of Si, with 4 O at 1.92 to 1.93 Å and 1 H at 2.35 Å. One H lies between the sites, with 6 O at 2.30 to 2.53 Å, 1 Hf at 2.35 Å and 1 Si at 2.68 Å. Those two atoms are 2.35 Å apart.", "relaxation_energy_eV": {"HSE06": 1.96, "DD-r²SCAN": 2.06, "HISS": 2.06, "r²SCAN": 1.85}, "phonon_energy_meV": {"HSE06": 21, "DD-r²SCAN": 20, "HISS": 20, "r²SCAN": 21}, "Huang_Rhys_factor": {"HSE06": 80.0, "DD-r²SCAN": 89.0, "HISS": 88.0, "r²SCAN": 76.0}}, {"charge": -1, "net_spin_μB": 0, "structure_in_HSE06": "One Hf lies on a 4-fold site of Si, with 1 H at 1.86 Å and 4 O at 1.94 to 2.00 Å. One H lies between the sites, with 1 Hf at 1.86 Å, 4 O at 2.38 to 2.59 Å and 1 Si at 2.55 Å. Those two atoms are 1.86 Å apart.", "relaxation_energy_eV": {"HSE06": 2.1, "DD-r²SCAN": 2.25, "HISS": 2.25, "r²SCAN": 2.03}, "phonon_energy_meV": {"HSE06": 24, "DD-r²SCAN": 24, "HISS": 24, "r²SCAN": 24}, "Huang_Rhys_factor": {"HSE06": 76.0, "DD-r²SCAN": 83.0, "HISS": 83.0, "r²SCAN": 73.0}}], "electron_capture": {"reaction": "Hf_Si–H_i(0) + e⁻ → Hf_Si–H_i(-1)", "centre": "neutral", "energy_released_eV": {"HSE06": 3.4, "DD-r²SCAN": 4.43, "HISS": 3.86, "r²SCAN": 2.99}, "Marcus's_barrier_eV": {"HSE06": 0.23, "DD-r²SCAN": 0.6, "HISS": 0.34, "r²SCAN": 0.14}, "emitted_light_eV": {"HSE06": 1.3, "DD-r²SCAN": 2.18, "HISS": 1.61, "r²SCAN": 0.96}, "its_width_at_0_K_eV": {"HSE06": 0.58, "DD-r²SCAN": 0.61, "HISS": 0.61, "r²SCAN": 0.58}, "absorbed_light_that_frees_the_carrier_eV": {"HSE06": 5.36, "DD-r²SCAN": 6.49, "HISS": 5.92, "r²SCAN": 4.84}, "direct_multiphonon_cross_section_at_300_K_cm²": {"HSE06": 2.2e-17, "HISS": 1.8e-18, "r²SCAN": 4.7e-16}, "its_range_among_the_hybrids_in_decades": 1.1, "in_HSE06": {"coupling_eV_per_u½Å": 0.029, "coupling_taken_at": "Hf_Si–H_i(-1)", "Sommerfeld_factor_at_300_K": 1.0, "coefficient_at_300_K_cm³_per_s": 3.7e-10, "cross_section_cm²": {"150 K": 1.1e-17, "450 K": 4.8e-17}, "its_activation_energy_near_300_K_eV": 0.04}}, "hole_capture": {"reaction": "Hf_Si–H_i(-1) + h⁺ → Hf_Si–H_i(0)", "centre": "attractive", "energy_released_eV": {"HSE06": 4.42, "DD-r²SCAN": 6.16, "HISS": 5.12, "r²SCAN": 3.61}, "barrier_rests_on_an_extended_curve_in": "HSE06 and DD-r²SCAN", "barrier_on_the_curves_eV": {"DD-r²SCAN": "over 2.5", "HISS": "not found, as too few points count"}, "Marcus's_barrier_eV": {"HSE06": 0.7, "DD-r²SCAN": 1.86, "HISS": 1.02, "r²SCAN": 0.36}, "emitted_light_eV": {"HSE06": 2.46, "DD-r²SCAN": 4.09, "HISS": 3.06, "r²SCAN": 1.76}, "its_width_at_0_K_eV": {"HSE06": 0.59, "DD-r²SCAN": 0.62, "HISS": 0.61, "r²SCAN": 0.58}, "absorbed_light_that_frees_the_carrier_eV": {"HSE06": 6.53, "DD-r²SCAN": 8.4, "HISS": 7.36, "r²SCAN": 5.65}, "doubts_on_the_cross_section": "With the coupling at Hf_Si–H_i(-1) instead, HSE06 gives 2.4e-24 cm². An attractive centre often captures much faster through its hydrogen-like states.", "direct_multiphonon_cross_section_at_300_K_cm²": {"HSE06": 2.1e-22, "r²SCAN": 2.1e-18}, "in_HSE06": {"coupling_eV_per_u½Å": 0.014, "coupling_taken_at": "Hf_Si–H_i(0)", "Sommerfeld_factor_at_300_K": 63.0, "coefficient_at_300_K_cm³_per_s": 1.2e-15, "cross_section_cm²": {"150 K": 6.9e-23, "450 K": 8.7e-22}, "its_activation_energy_near_300_K_eV": 0.07}}, "agreement_between_methods": {"the_level_lies": {"in the gap's upper half": "HSE06, DD-r²SCAN, HISS and r²SCAN"}, "the_lower_barrier_on_the_curves_is": {"the electron's": "HSE06, DD-r²SCAN and r²SCAN"}, "the_electron's_capture_is": {"inverted": "HSE06, DD-r²SCAN, HISS and r²SCAN"}, "the_hole's_capture_is": {"inverted": "HSE06, DD-r²SCAN, HISS and r²SCAN"}, "range_of_λ_among_the_hybrids_as_percent_of_its_mean": 6}, "atoms_in_HSE06": {"orbital_that_takes_the_carrier": "By Löwdin's projections at x = 0.5 and one k-point, which can make like atoms differ, it has 61% on H1 (mostly s), 16% on Hf1 (mostly d) and 6% on O4 (mostly p), and 0% on the half of the atoms that is furthest from the defect.", "bonds_and_near_distances_that_change_most_Å_from_0_to_-1": ["Hf1–H1 2.348 → 1.864", "O3–Hf1 1.922 → 1.987", "O4–Hf1 1.932 → 1.996", "O2–Hf1 1.922 → 1.977", "Si1–O5 1.615 → 1.641", "O3–Si2 1.600 → 1.575"], "columns": "atom | place at x = 0, in Å from the defect's middle | move to x = 1, in Å | moments at x = 0 and 1, in μB | Bader charges likewise", "nearest_atoms": ["Hf1 | -0.87 0.68 0.39 | 0.23 -0.12 -0.06 | 0.09 0.00 | 2.71 2.65", "H1 | 0.87 -0.68 -0.39 | 0.22 0.58 0.60 | 0.60 0.00 | 0.01 -0.57", "O1 | -1.97 -0.69 -0.37 | 0.04 -0.03 0.05 | 0.01 0.00 | -1.50 -1.52", "O2 | 0.22 1.44 -1.00 | -0.25 0.05 -0.31 | 0.05 0.00 | -1.50 -1.55", "O3 | -1.98 2.07 1.12 | 0.35 0.08 -0.11 | 0.01 0.00 | -1.51 -1.55", "O4 | 0.24 0.03 1.84 | -0.45 -0.07 0.35 | 0.04 0.00 | -1.51 -1.55", "Si1 | 0.78 -1.38 2.33 | -0.15 0.02 0.04 | 0.02 0.00 | 3.34 3.33", "Si2 | -1.81 3.17 2.28 | 0.09 -0.01 -0.05 | 0.00 0.00 | 3.34 3.34", "O5 | -0.21 -1.92 3.49 | 0.02 -0.18 0.10 | 0.00 0.00 | -1.67 -1.67"]}, "curves_in_HSE06": {"columns": "x | Q in u½Å | the cell's energy in eV above its own minimum, of Hf_Si–H_i(0) | of Hf_Si–H_i(-1). Brackets mark a point that the curve leaves out, as one charge's electrons are changing their state there or before it, and a dash one that wasn't obtained.", "points": ["-0.92 | -5.83 | 2.621 | 6.304", "-0.71 | -4.46 | 1.426 | 4.787", "-0.49 | -3.10 | 0.634 | 3.591", "-0.27 | -1.69 | 0.171 | 2.640", "0.00 | 0.00 | 0.000 | 1.772", "0.12 | 0.79 | 0.031 | 1.432", "0.25 | 1.57 | 0.119 | 1.119", "0.38 | 2.36 | 0.255 | 0.830", "0.50 | 3.15 | 0.438 | 0.567", "0.62 | 3.94 | 0.664 | 0.339", "0.75 | 4.72 | 0.937 | 0.160", "0.88 | 5.51 | 1.257 | 0.042", "1.00 | 6.30 | 1.628 | 0.000", "1.23 | 7.75 | 2.445 | 0.160", "1.44 | 9.09 | 3.331 | 0.614", "1.66 | 10.46 | (4.358) | 1.405", "1.89 | 11.91 | (5.597) | 2.600"]}, "host_crystal": {"primitive_cell_Å": ["4.9192 0.0000 0.0000", "-2.4596 4.2602 0.0000", "0.0000 0.0000 5.4160"], "supercell_matrix": [[-2, 1, 0], [-2, -3, 0], [2, 1, 2]], "nearest_image_Å": 13, "means_over_directions_in_r²SCAN": {"optical_permittivity": 2.4, "static_permittivity": 4.5, "mean_longitudinal_optical_phonon_meV": 124}, "masses_of_one_band_and_valley_in_HSE06": {"electron": {"density_of_states": 0.49, "harmonic_mean": 0.49}, "hole": {"density_of_states": 4.2, "harmonic_mean": 3.0}}}, "notes_on_the_results": {"notes_with_values_in_HSE06_unless_they_name_another_method": ["Hf_Si–H_i(0) is never the lowest charge (a negative U), by at least 0.83 eV: +1 and -1 are equal at 4.88 eV from the valence band's edge.", "This Hf_Si–H_i(-1) lies 0.37 eV above the lowest that was found at that charge, and so is metastable. The level between the two charges' lowest states is at 4.05 eV from the valence band's edge.", "In HSE06, DD-r²SCAN, HISS and r²SCAN an atom moves by over 0.6 Å, so one straight vibration describes the change only roughly.", "In DD-r²SCAN an atom ended over 0.25 Å from its start, so the values are for another structure than HSE06's.", "A level that involves a strongly relaxed state can depend on the cell. "]}, "run_times": ["HSE06 relaxation and search for lower electronic states in our DFT code, 4 runs (145 atoms): 17 to 29 s each on one H200.", "HSE06 in our DFT code: both charges' relaxations, the points of both curves, and the searches for lower electronic states (145 atoms): 171 s on one H200.", "HSE06 relaxation of the perfect supercell, and band edges in the primitive cell, in our DFT code (144 atoms): 15 s on one H200.", "HSE06 electron–phonon couplings with the band edges in our DFT code (145 atoms): 104 s on one H200.", "DD-r²SCAN in our DFT code: both charges' relaxations, the points of both curves, and the searches for lower electronic states (145 atoms): 241 s on one H200.", "DD-r²SCAN relaxation of the perfect supercell, and band edges in the primitive cell, in our DFT code (144 atoms): 14 s on one H200.", "HISS in our DFT code: both charges' relaxations, the points of both curves, and the searches for lower electronic states (145 atoms): 200 s on one H200.", "HISS relaxation of the perfect supercell, and band edges in the primitive cell, in our DFT code (144 atoms): 24 s on one H200.", "r²SCAN in our DFT code: both charges' relaxations, the points of both curves, and the searches for lower electronic states (145 atoms): 651 s on 32 vCPUs (AMD EPYC).", "r²SCAN relaxation of the perfect supercell, and band edges in the primitive cell, in our DFT code (144 atoms): 10 s on 32 vCPUs (AMD EPYC)."]}